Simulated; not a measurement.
{"formula": "RbTlCuCl4", "space_group": "P2_1/m", "property": "effective masses", "method": {"name": "r²SCAN+rVV10 without spin–orbit coupling or phonons, as the bare bands' conductivity masses, averaged over each edge's carriers at 300 K", "program": "The DFT code and BoltzTraP2 26.3.1"}, "notes": ["A carrier's mass is the harmonic mean over directions.", "The distance to the next band is the least at one k-point, among the states within 0.1 eV of the edge.", "The moments are held in their order, which a real crystal may have lost at 300 K. Another order, even of nearly the same energy, can halve or double a heavy mass.", "Values are capped at 50 mₑ. A heavier mass is only rough, and the interpolation's noise can make it far too light.", "The remaining notes are on the crystal's structure and ground state.", "r²SCAN binds monovalent Cu in halides too weakly against divalent Cu and the metal, by 0.3 to 0.5 eV for each Cu atom in our tests against measurement. So it makes the real CuCl, CuBr and CuI unstable, and halides with less Cu too stable.", "Without a U, the gap in r²SCAN+rVV10 of a compound with moments on an open d shell can be several times too narrow.", "r²SCAN+rVV10 can choose the wrong magnetic order, or give one to a crystal that really has none."], "caution": "Some of these results are doubtful; see the notes after them.", "structure": {"cell": {"a": 6.506, "b": 7.146, "c": 9.155, "beta": 111.67}, "sites": [["Rb", "2e", 0.2037, 0.25, 0.0502], ["Tl", "2e", 0.2841, 0.25, 0.574], ["Cu", "2e", 0.7804, 0.25, 0.2113], ["Cl", "2e", 0.6208, 0.25, 0.3858], ["Cl", "2e", 0.6541, 0.25, 0.9488], ["Cl", "4f", 0.0106, 0.011, 0.7266]], "relaxed_in": "r²SCAN+rVV10", "starting_structure": "a calculated one from the Alexandria database"}, "values": {"electron_mass_mₑ": 7.6, "electron_masses_by_direction_mₑ": {"along b": 2.9, "at 2° from [101]": 26, "at 19° from [10−1]": "over 50"}, "electron_density_of_states_mass_mₑ": 6.5, "effective_density_of_conduction_states_at_300_K_per_cm3": 4.1e+20, "distance_to_the_next_conduction_band_of_its_spin_eV": 0.01, "hole_mass_mₑ": 2.8, "hole_masses_by_direction_mₑ": {"along b": 0.96, "at 19° from the normal to the ab plane": "over 50", "at 19° from a": "over 50"}, "hole_density_of_states_mass_mₑ": 6.6, "effective_density_of_valence_states_at_300_K_per_cm3": 4.2e+20, "distance_to_the_next_valence_band_of_its_spin_eV": 0.01}, "ground_state": {"method": "r²SCAN+rVV10", "program": "dft", "energy_above_hull_meV_per_atom": 63, "magnetic_order": "antiferromagnetic", "kind_of_order_is_decided_in_this_method": false}, "notes_on_the_results": {"notes": ["Electrons: 2.92 mₑ along b, 26.2 at 2° from [101] and 64 at 19° from [10−1], with a harmonic mean of 7.57. Their density-of-states mass, with all bands and valleys, is 6.46 mₑ. At the edge's own wavevector, the next band of its spin lies 0.10 eV higher. Among the states within 0.1 eV of the edge, that vertical distance falls to about 0.01 eV.", "Holes: 0.96 mₑ along b, 81 at 19° from the normal to the ab plane and 1300 at 19° from a, with a harmonic mean of 2.85. Their density-of-states mass, with all bands and valleys, is 6.56 mₑ. At the edge's own wavevector, the next band of its spin lies 0.04 eV lower. Among the states within 0.1 eV of the edge, that vertical distance falls to about 0.01 eV.", "HSE06 puts a band edge in another valley, so the masses may differ from these.", "The gap of these bands, 0.44 eV, is well under HSE06's, 2.14, but HSE06 can overstate the gaps of such compounds, so either may be the nearer.", "The magnetic cell is twice as large as the crystal's primitive cell. That folds the bands, so the next band can be the same one, brought from another wavevector.", "The remaining notes are on the crystal's structure and ground state.", "The magnetic order is undecided, since the lowest states are too close to rank with confidence.", "The gap depends on the order: in r²SCAN+rVV10 and on the same k-points, another state, with a net moment of 1.0 μB per formula unit, has a gap that is 0.09 eV narrower.", "The ground state's band edges weren't searched for again with spin–orbit coupling, so its gap with that may be too wide."], "on_the_method": {"known_error": "We have no test on magnets or on bands as narrow as its electrons', whose masses depend strongly on the functional, and whose real carriers often hop as small polarons."}}, "run_times": {"this_property": ["r²SCAN+rVV10 single point with band energies, 8 runs (28 atoms, 48 k-points, spin-polarised): from 41 s (bands at 1 k-point) to 3.5 min (bands at 129 k-points) on 16 vCPUs, summing to 20 min.", "BoltzTraP2, band interpolation and Boltzmann transport (28 atoms, 16 bands, 295 irreducible k-points): 4 s on 4 vCPUs (AMD EPYC).", "Together these used 5.3 vCPU-hours."]}}